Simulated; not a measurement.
{"formula": "Rh3PtSn2", "space_group": "Pmc2_1", "property": "orbital make-up of the electronic states", "method": {"name": "r²SCAN, with Löwdin's projections of the states", "program": "our DFT code", "known_error": "In our tests on 61 crystals, our DFT code and VASP agreed within 0.05 eV on a centre and 1 point on a share nine times in ten, but another choice of orbitals often changes a share by 10 to 60% of itself, and typically moves a centre by 0.1 eV, or by 0.3 for an early metal's d and 0.7 for a metal's p."}, "notes": ["Our DFT code projects the states on free atoms' orbitals, made orthogonal by Löwdin's method, and our own script averages over energy, so counts and shares are approximate.", "A shell's centre is the mean energy of the middle 80% of its filled states, over all its element's atoms, and its marks are the means around their 10% and 90% points. Its count includes its share of the bonds, so a formally empty shell has one too.", "Energies are from the Fermi level, and states are counted down to −12 eV, or −17 for Sn 5s and Sn 5p. A shell may have gaps between its marks, so its centre is a mean and needn't be a level. Weight in a distant band can pull a mark far out, and the centre too.", "Densities of states are of both spins, and are converged to about 5%, except beside narrow peaks and in dips. Those at the Fermi level are averaged over about 0.1 eV, so beside a steep edge they take in its tail.", "The rest of the states lies in shells that aren't named, such as most elements' outer s, or in no orbital, as between the atoms. Most metals' empty p shells aren't projected on, so their neighbours' counts and shares take in part of that weight.", "These states are calculated without spin–orbit coupling, which would split Pt 5d and Sn 5p."], "values": {"filled_shells": {"Rh 4d": {"electrons_per_atom": 8.5, "centre_eV": -2.36, "lower_mark_eV": -4.7, "upper_mark_eV": -0.7}, "Pt 5d": {"electrons_per_atom": 9.1, "centre_eV": -3.43, "lower_mark_eV": -5.5, "upper_mark_eV": -1.2}, "Sn 5s": {"electrons_per_atom": 1.3, "centre_eV": -8.54, "lower_mark_eV": -10.1, "upper_mark_eV": -3.7}, "Sn 5p": {"electrons_per_atom": 2.5, "centre_eV": -4.35, "lower_mark_eV": -6.8, "upper_mark_eV": -1.7}}, "states_at_the_fermi_level_per_eV_per_atom": 0.59, "mean_states_per_eV_per_atom_in_ranges_from_the_fermi_level": {"−1.5 to 0 eV": 1.11, "−0.3 to 0 eV": 0.8, "0 to 0.3 eV": 0.47, "0 to 1.5 eV": 0.41}, "shares_at_the_fermi_level_percent": {"Rh 4d": 73, "Pt 5d": 11, "Sn 5p": 8, "Sn 5s": 2, "the rest": 5}, "states_at_the_fermi_level_per_eV_per_atom_of_its_element": {"Rh 4d": 0.87, "Pt 5d": 0.4, "Sn 5s": 0.043, "Sn 5p": 0.15}}, "structure": {"cell": {"a": 4.282, "b": 8.051, "c": 5.581}, "sites": [["Rh", "2a", 0, 0.0284, 0], ["Rh", "2a", 0, 0.3217, 0.3661], ["Rh", "2b", 0.5, 0.182, 0.7067], ["Pt", "2b", 0.5, 0.4715, 0.0784], ["Sn", "2a", 0, 0.3439, 0.843], ["Sn", "2b", 0.5, 0.1437, 0.2374]], "relaxed_in": "r²SCAN", "starting_structure": "a calculated one from the Alexandria database"}, "ground_state": {"method": "r²SCAN", "program": "our DFT code", "energy_above_hull_meV_per_atom": 15, "magnetic_order": "none"}, "notes_on_the_results": {"notes": ["Within 1.5 eV of the Fermi level the density of states, per eV and atom and averaged over about 0.1 eV, is highest (1.71) at −1.15 eV. Within 1.5 eV of the Fermi level it is lowest (0.24) at +0.80 eV."]}, "run_times": {"this_property": ["Our DFT code, r²SCAN single point with density of states (12 atoms, 280 k-points, 1,440-point k-mesh for the density of states): 70 s on 16 vCPUs (AMD EPYC)."]}}